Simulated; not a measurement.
{"formula": "Ti2AgZn", "space_group": "P4mm", "property": "relaxed structure and formation energy", "method": {"name": "r²SCAN", "program": "dft", "known_error": "On alloys and other crystals with few anions or none in our tests, it missed measured formation enthalpies by 0.05 eV per atom and volumes by 1.5% on average. Its competing phases and elements may have used any of our builds. Put on one zero, their energies agreed within 0.13 meV per atom in nine of ten, but about one magnetic run in fifty ended in another state."}, "notes": ["A learned potential took the relaxation's first steps, and DFT finished it. No distortion of lower symmetry was looked for, except any that an order of spins or orbitals brings, so the crystal may be unstable against one.", "The hull is built from a list of measured and predicted phases of these elements, in the same method. Most of those were relaxed by a learned potential and then loosely by DFT, which in a few left the potential's cell as it was.", "In our tests the cohesive energies of 22 transition metals missed by 0.4 eV per atom on average, and a compound carries its elements' errors in proportion.", "The states at the Fermi level are averaged over about 0.1 eV.", "A label such as Ti1 counts that element's sites, in the structure's order.", "The formation energy is relative to ω-Ti (lower in r²SCAN than its usual form), fcc Ag and hcp Zn.", "Our list of phases has no other structure of this formula, so none was compared."], "structure": {"cell": {"a": 2.909, "c": 7.702}, "sites": [["Ti", "1a", 0, 0, 0], ["Ti", "1b", 0.5, 0.5, 0.2503], ["Ag", "1a", 0, 0, 0.5206], ["Zn", "1b", 0.5, 0.5, 0.7524]], "relaxed_in": "r²SCAN", "before_relaxation": {"source": "a calculated one from the Alexandria database", "space_group": "P4mm", "cell": {"a": 2.923, "c": 7.785}, "sites": [["Ti", "1a", 0, 0, 0], ["Ti", "1b", 0.5, 0.5, 0.2459], ["Ag", "1a", 0, 0, 0.5145], ["Zn", "1b", 0.5, 0.5, 0.7511]]}}, "values": {"formation_energy_eV_per_atom": -0.105, "energy_above_hull_meV_per_atom": 53, "cohesive_energy_eV_per_atom": 3.53, "band_gap_eV": 0.0, "states_at_fermi_level_per_eV_per_atom": 0.52, "unenhanced_sommerfeld_coefficient_mJ_per_K2_per_mol_of_atoms": 1.23, "density_g_per_cm3": 6.86, "volume_Å3_per_atom": 16.29, "magnetic_order": "none", "dimensions_of_bonding": 3, "is_polar": true, "nearest_neighbours_Å": {"Ag–Zn": 2.72, "Ti–Zn": 2.8, "Ti–Ti": 2.82}, "neighbours": {"Ti1": "4 Zn at 2.80 Å and 8 Ti (4 at 2.82 and 4 at 2.91 Å) [cuboctahedron]", "Ti2": "8 Ti (4 at 2.82 and 4 at 2.91 Å) and 4 Ag at 2.93 Å [cuboctahedron]", "Ag": "4 Zn at 2.72 Å, 4 Ag at 2.91 Å and 4 Ti at 2.93 Å [cuboctahedron]", "Zn": "4 Ag at 2.72 Å, 4 Ti at 2.80 Å and 4 Zn at 2.91 Å [cuboctahedron]"}, "lowest_mixture_of_other_formulas": [{"formula": "TiAg", "space_group": "P4/nmm", "share_of_atoms": 0.5, "formation_energy_eV_per_atom": -0.054, "structure_is_from": "the Materials Project"}, {"formula": "TiZn", "space_group": "P4/mmm", "share_of_atoms": 0.5, "formation_energy_eV_per_atom": -0.263, "structure_is_by_analogy": true}], "energy_above_that_mixture_meV_per_atom": 53}, "notes_on_the_results": {"notes": ["No lower state came from starting with parallel or opposed spins. The first, coarse run had moments, which died in the relaxation."]}, "run_times": {"relaxation_and_ground_state": ["The learned potential PET-MAD, first guess at the structure, which DFT may not use (4 atoms): 10 s on 4 vCPUs (AMD EPYC).", "r²SCAN single point, 10 runs: from 6 s (4 atoms, 486 k-points, light settings) to 31 s (8 atoms, 288 k-points, spin-polarised, light settings) on 4 vCPUs (AMD EPYC), summing to 2.5 min.", "r²SCAN single point (8 atoms, 288 k-points, spin-polarised, light settings): 15 s on 16 vCPUs (AMD EPYC).", "r²SCAN relaxation, 2 runs (4 atoms, 588 k-points, spin-polarised, 5 steps): 27 to 28 s each on 4 vCPUs (AMD EPYC).", "r²SCAN relaxation (4 atoms, 3,072 k-points, 6 steps): 19 s on 16 vCPUs (AMD EPYC).", "r²SCAN single point with band energies (4 atoms, 726 k-points, bands at 288 k-points): 15 s on 4 vCPUs (AMD EPYC).", "Together these used 24 vCPU-minutes."]}}